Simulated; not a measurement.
{"formula": "Hf2Pd2AlBi", "space_group": "I-42d", "property": "quasiparticle band gap", "method": {"name": "G₀W₀ from r²SCAN with the DFT code's correction for the incomplete basis, without phonons or spin–orbit coupling, but for the values that name the coupling", "program": "The DFT code, with the basis correction from", "known_error": "In our tests on 13 compounds of Ru, Pd, Os, Ir or Pt, G₀W₀ from r²SCAN with the basis correction and the self-energy's diagonal alone missed 8 measured band gaps by 0.1 eV on average (by 13% in the median) and by 0.3 at worst, and was too wide in 5 and too narrow in 3. It lay from 0.12 eV below to 0.54 eV above the 5 measured optical gaps, which excitons can lower, and differed from them by 10% in the median. Spin–orbit coupling was included in those tests. In our tests on nine simple compounds of Tl, Pb or Bi, with an extrapolated basis, G₀W₀ from r²SCAN was 0.3 eV too wide on average with spin–orbit coupling."}, "notes": ["For the gap with spin–orbit coupling, each band edge is moved as the coupling moves it in r²SCAN."], "structure": {"cell": {"a": 6.312, "c": 12.596}, "sites": [["Hf", "8c", 0, 0, 0.2441], ["Pd", "8d", 0.2341, 0.25, 0.125], ["Al", "4a", 0, 0, 0], ["Bi", "4b", 0, 0, 0.5]], "relaxed_in": "r²SCAN", "starting_structure": "a calculated one from the Open Quantum Materials Database"}, "values": {"band_gap_eV": 0.51, "gap_type": "direct", "valence_top_at": "Γ", "conduction_bottom_at": "Γ", "least_direct_gap_eV": 0.51, "numerical_error_eV": 0.25, "quasiparticle_weight_at_valence_top": 0.76, "quasiparticle_weight_at_conduction_bottom": 0.76, "gap_between_the_same_states_in_r²SCAN_eV": 0.47, "gap_between_the_same_states_with_bare_exchange_eV": 3.2, "band_gap_with_spin_orbit_eV": 0.5, "least_direct_gap_with_spin_orbit_eV": 0.5}, "ground_state": {"method": "r²SCAN", "program": "dft", "energy_above_hull_meV_per_atom": 16, "band_gap_eV": 0.47, "band_gap_with_spin_orbit_eV": 0.46, "magnetic_order": "none"}, "notes_on_the_results": {"notes": ["On 64 k-points, with the screening and the empty bands cut off at 100 eV, G₀W₀'s gap is an unconverged 0.68 eV between the final edge states. Extrapolating the mesh, from 32 and 64 points, changes that by 0.00 eV. The DFT code's own correction for the incomplete basis, taken from two further runs on that finer mesh, one without it and one with it and with the program's own choice of bands and screening cutoff, changes it by −0.18 eV. The numerical error is about ±0.25 eV, mostly from the basis. The basis's share of that error isn't measured for this crystal, but is taken as 40% of the correction, and at least 0.25 eV.", "The compact d levels of Pd converge very slowly with the basis in GW, so where they form a band edge, the gap rests on the DFT code's correction for that basis, and may be off by a few tenths of an eV. Its accuracy isn't established for Pd, where the error may be larger.", "Spin–orbit coupling changes r²SCAN's gap by under 0.02 eV.", "With the coupling, r²SCAN's least direct gap is 0.46 eV. Its bands are taken not to be inverted, since the states on the gap's two sides don't exchange their weights on the elements.", "As is usual, this G₀W₀ takes only the self-energy's diagonal, and linearises the quasiparticle equation. The weights Z are from the runs without the basis correction.", "The DFT code gives the quasiparticle levels and their correction for the basis, and our own scripts extrapolate them in k-points and interpolate them onto a denser mesh of k-points."]}, "run_times": {"this_property": ["G₀W₀@r²SCAN quasiparticle energies with their ground state, 2 runs (12 atoms, 676 bands, 100 eV screening cutoff): 36 s (32 k-points) and 86 s (4×4×4 k-mesh) on 16 vCPUs (Intel Xeon).", "r²SCAN single point with band energies, 3 runs (12 atoms): from 11 s (75 k-points, bands at 9 k-points) to 16 s (5×5×5 k-mesh, bands at 2 k-points) on 4 vCPUs (Intel Xeon), summing to 43 s.", "G₀W₀@r²SCAN quasiparticle energies without the basis correction, with their ground state (12 atoms, 4×4×4 k-mesh, 676 bands, 100 eV screening cutoff): 3.6 min on 4 vCPUs (Intel Xeon).", "G₀W₀@r²SCAN quasiparticle energies with the basis correction, with their ground state (12 atoms, 4×4×4 k-mesh, 462 bands, 100 eV screening cutoff): 5.0 min on 4 vCPUs (Intel Xeon).", "r²SCAN+SOC single point with band energies, 2 runs (12 atoms, 75 k-points): 28 s (bands at 9 k-points) and 32 s (with a search for the band edges over many further k-points) on 16 vCPUs (Intel Xeon).", "Together these used 86 vCPU-minutes."]}}